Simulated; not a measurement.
{"formula": "Ag2GaS3", "space_group": "Cc", "property": "orbital make-up of the electronic states", "method": {"name": "r²SCAN, with Löwdin's projections of the states", "program": "our DFT code", "known_error": "In our tests on 61 crystals, our DFT code and VASP agreed within 0.05 eV on a centre and 1 point on a share nine times in ten, but another choice of orbitals often changes a share by 10 to 60% of itself, and typically moves a centre by 0.1 eV, or by 0.3 for an early metal's d and 0.7 for a metal's p."}, "notes": ["Our DFT code projects the states on free atoms' orbitals, made orthogonal by Löwdin's method, and our own script averages over energy, so counts and shares are approximate.", "A shell's centre is the mean energy of the middle 80% of its filled states, over all its element's atoms, and its marks are the means around their 10% and 90% points. Its count includes its share of the bonds, so a formally empty shell has one too.", "Energies are from the Fermi level, and states are counted down to −12 eV, or −17 for Ga 4s, Ga 4p and S 3p. A shell may have gaps between its marks, so its centre is a mean and needn't be a level. Weight in a distant band can pull a mark far out, and the centre too.", "Densities of states are of both spins, and are converged to about 5%, except beside narrow peaks and in dips. Those at the Fermi level are averaged over about 0.1 eV, so beside a steep edge they take in its tail.", "The rest of the states lies in shells that aren't named, such as most elements' outer s, or in no orbital, as between the atoms. Most metals' empty p shells aren't projected on, so their neighbours' counts and shares take in part of that weight."], "values": {"filled_shells": {"Ag 4d": {"electrons_per_atom": 9.7, "centre_eV": -3.44, "lower_mark_eV": -4.7, "upper_mark_eV": -1.4}, "Ga 4s": {"electrons_per_atom": 1.0, "centre_eV": -8.06, "lower_mark_eV": -13.7, "upper_mark_eV": -4.2}, "Ga 4p": {"electrons_per_atom": 1.7, "centre_eV": null, "lower_mark_eV": null, "upper_mark_eV": -1.7}, "S 3p": {"electrons_per_atom": 4.7, "centre_eV": -2.97, "lower_mark_eV": -5.4, "upper_mark_eV": -0.5}}, "states_at_the_fermi_level_per_eV_per_atom": 0.62, "mean_states_per_eV_per_atom_in_ranges_from_the_fermi_level": {"−1.5 to 0 eV": 0.76, "−0.3 to 0 eV": 0.6, "0 to 0.3 eV": 0.51, "0 to 1.5 eV": 0.11}, "shares_at_the_fermi_level_percent": {"S 3p": 68, "Ag 4d": 28, "Ga 4p": 1, "the rest": 3}, "states_at_the_fermi_level_per_eV_per_atom_of_its_element": {"Ag 4d": 0.52, "Ga 4s": 0.007, "Ga 4p": 0.038, "S 3p": 0.84}}, "structure": {"cell": {"a": 6.794, "b": 12.171, "c": 6.678, "beta": 107.46}, "sites": [["Ag", "4a", 0, 0.0896, 0], ["Ag", "4a", 0.0071, 0.2523, 0.5009], ["Ga", "4a", 0.0191, 0.4218, 0.0123], ["S", "4a", 0.368, 0.4181, 0.1146], ["S", "4a", 0.3917, 0.2331, 0.6141], ["S", "4a", 0.3963, 0.0725, 0.149]], "relaxed_in": "r²SCAN", "starting_structure": "a calculated one from the Open Quantum Materials Database"}, "ground_state": {"method": "r²SCAN", "program": "our DFT code", "energy_above_hull_meV_per_atom": 76, "magnetic_order": "none"}, "notes_on_the_results": {"notes": ["Part of Ga 4p lies far down, among the s bands, which pull its lower mark down to −12.9 eV, and can pull its centre too, which comes out at −6.49 eV, so neither is given as a value.", "Within 1.5 eV of the Fermi level the density of states, per eV and atom and averaged over about 0.1 eV, is highest (0.94) at −1.15 eV. It stays above half of that from −2.33 to +0.18 eV, which reaches beyond those 1.5 eV. Within 1.5 eV of the Fermi level it is lowest (0.000) at +1.20 eV."]}, "run_times": {"this_property": ["Our DFT code, r²SCAN single point with density of states (12 atoms, 6×6×6 k-mesh, 1,584-point k-mesh for the density of states): 86 s on 16 vCPUs (AMD EPYC)."]}}